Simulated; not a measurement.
{"property": "binding energies and charge levels of a defect pair", "host": "zinc-blende BAs", "formula": "BAs", "space_group": "F-43m", "defect": "Si on a site of B next to a vacancy of B", "symbol": "Si_B–v_B", "method": "The defects' values and the gaps are calculated by DFT, and not measured. The main ones are the hybrid HSE06's, with r²SCAN's beside them where those were obtained. The program is the DFT code, a plane-wave PAW code, at 420 eV, with one mean-value k-point in each supercell. In every functional the cell is held at r²SCAN's lattice, and the host's sites and the distances between them are r²SCAN's. At each charge r²SCAN relaxed many starts in the small cell (sites, bonds made or broken, spins and random moves), and the best of those in the main cell. HSE06 then relaxed the best few at the charges that might be stable, with further starts where a carrier might settle on one atom. In the main cell the lowest states' energies add r²SCAN's change from that k-point to a 2×2×2 mesh. Charged cells have Kumagai and Oba's correction (Phys. Rev. B 89, 195205), by our own code, with the static permittivity. Band edges are the perfect crystal's in the same functional, a hybrid's from a coarse mesh plus r²SCAN's change to a fine one, and they aren't shifted to the measured gap. As a check of the size, r²SCAN's lowest structures were relaxed again in the large cell. There is no spin–orbit coupling, dispersion term or vibrational energy. Each run's spin is collinear and fixed. Open shells with no net spin were tried only on dangling bonds in a covalent crystal, or where some moments had turned over by themselves. Holes on separate anions were mostly tried only with parallel spins, so their net spin is undecided.", "known_error": "Against 60 measured levels of pairs, most of them in Si and none a deep one in an oxide, this method's HSE06 missed by 0.09 eV on average and by at most 0.42, so close levels or spins may be in the wrong order, and 14 of the 60 came out metastable or at or beyond a band's edge. Against 18 measured binding energies HSE06 missed by 0.21 eV on average and by at most 0.74, nearly always binding too strongly. Other functionals' values weren't checked against measurements. Levels in wide-gap oxides and nitrides are probably less sure, since they move with the share of exact exchange. The large cell moved about 95% of r²SCAN's levels and bindings by 0.09 eV or less, though it tends to move a layered host's further. Searching 61 defects again, with three times the random moves, found a lower state in HSE06 for 5 of them, by 0.2 to 0.5 eV, and at 7 of 183 stable charges.", "definitions": "The two parts are nearest neighbours of their kinds of site, and an interstitial lies beside its partner or on an atom beside it. A binding energy is the separate parts' energy less the pair's, so it's positive where they attract. At a fixed charge the parts share it in the cheapest way that their counted states allow, which may leave a hole (h⁺) or an electron (e⁻) to the crystal. At a given Fermi level each has its own stable charge, and electrons come and go at that level. A neutral defect is the lowest of its neutral state and its charged ones with their carriers given to the crystal, at the band's edge or self-trapped. Each charge has the lowest sites, shape and spin that were found for it, so a level may join states on unlike sites. Levels are thermodynamic. Stable charges, structures and unlabelled values are HSE06's. A level at or just beyond an edge is of a localised state, and may lie inside the real gap, above all where HSE06's is too narrow. Another functional's values are for the same charges, from its own valence band, and may lie outside its own gap. They're left out where no such state was obtained in it, or its lowest isn't counted. A state isn't counted if a carrier has over 30% of its weight spread on the far half of the atoms, so shallow, hydrogen-like levels are missing, and such a donor or acceptor shows as charged across the gap. Nor is one in which the host breaks down at an extreme charge, by joining its anions with more holes than the parts bring or by further atoms leaving their sites, though most that have a milder charge's shape do count, as do most pairs with v_O at +2. Such states weren't searched in full. A state's energy is its cell's less the perfect cell's, with its electrons exchanged at the valence band's top and no reservoir for its atoms. Its nearest atoms are in Å from its middle. An atom's moment is the spin in its share of the cell, which can be a neighbour's dangling bond's. A small v is a vacancy.", "notes_with_values_in_HSE06_unless_they_name_another_method": ["Some of these results are doubtful; see the notes after them."], "band_gap_eV": {"HSE06": 1.83, "r2SCAN": 1.38}, "binding_energies": {"at_fixed_charge": [{"reaction": "Si_B(+1) + v_B(0) → Si_B–v_B(+1)", "binding_eV": {"HSE06": 0.27, "r2SCAN": 0.43, "r2SCAN_in_the_large_cell": 0.48}}, {"reaction": "Si_B(+1) + v_B(-1) → Si_B–v_B(0)", "binding_eV": {"HSE06": 0.91, "r2SCAN": 0.9, "r2SCAN_in_the_large_cell": 0.88}}, {"reaction": "Si_B(+1) + v_B(-2) → Si_B–v_B(-1)", "binding_eV": {"HSE06": 1.21, "r2SCAN": 1.18, "r2SCAN_in_the_large_cell": 1.17}}, {"reaction": "Si_B(+1) + v_B(-3) → Si_B–v_B(-2)", "binding_eV": {"HSE06": 1.61, "r2SCAN": 1.57, "r2SCAN_in_the_large_cell": 1.54}}], "by_fermi_level_in_HSE06": [{"fermi_level": "the valence band's top", "reaction": "Si_B(+1) + v_B(0) → Si_B–v_B(+1)", "binding_eV": {"HSE06": 0.27}}, {"fermi_level": "mid-gap", "reaction": "Si_B(+1) + v_B(-1) + e⁻ → Si_B–v_B(-1)", "binding_eV": {"HSE06": 1.0}}, {"fermi_level": "the conduction band's bottom", "reaction": "Si_B(+1) + v_B(-3) → Si_B–v_B(-2)", "binding_eV": {"HSE06": 1.61}}], "between_neutral_defects_in_HSE06": {"binding_eV": {"HSE06": 1.98}, "with_their_carriers_in_the_crystal": ["Si_B(+1)"]}, "further_apart_in_r2SCAN": {"charge": -2, "about": "Some pairings beyond nearest neighbours, on the nearest pair's kinds of site, each relaxed once at its spin, with no search. A negative energy means that it's bound more strongly.", "pairings": [{"sites_apart_Å": 4.78, "energy_above_the_nearest_pair_eV": {"r2SCAN": 0.61}}]}}, "stable_charges_in_HSE06": [1, 0, -1, -2], "charge_transition_levels": [{"transition": "(+1/0)", "above_valence_band_eV": {"HSE06": 0.12, "r2SCAN": 0.0, "r2SCAN_in_the_large_cell": 0.05}, "below_conduction_band_in_HSE06_eV": 1.71}, {"transition": "(0/-1)", "above_valence_band_eV": {"HSE06": 0.83, "r2SCAN": 0.58, "r2SCAN_in_the_large_cell": 0.61}, "below_conduction_band_in_HSE06_eV": 1.0}, {"transition": "(-1/-2)", "above_valence_band_eV": {"HSE06": 1.15, "r2SCAN": 0.91, "r2SCAN_in_the_large_cell": 0.93}, "below_conduction_band_in_HSE06_eV": 0.68}], "parts_alone": {"Si_B": {"stable_charges_in_HSE06": [1], "charge_transition_levels": []}, "v_B": {"stable_charges_in_HSE06": [0, -1, -2, -3], "charge_transition_levels": [{"transition": "(0/-1)", "above_valence_band_eV": {"HSE06": 0.76, "r2SCAN": 0.48, "r2SCAN_in_the_large_cell": 0.46}, "below_conduction_band_in_HSE06_eV": 1.07}, {"transition": "(-1/-2)", "above_valence_band_eV": {"HSE06": 1.13, "r2SCAN": 0.86, "r2SCAN_in_the_large_cell": 0.89}, "below_conduction_band_in_HSE06_eV": 0.7}, {"transition": "(-2/-3)", "above_valence_band_eV": {"HSE06": 1.55, "r2SCAN": 1.31, "r2SCAN_in_the_large_cell": 1.31}, "below_conduction_band_in_HSE06_eV": 0.28}], "levels_at_or_just_beyond_an_edge_in_HSE06": [{"transition": "(+1/0)", "above_valence_band_eV": {"HSE06": -0.03, "r2SCAN": -0.1, "r2SCAN_in_the_large_cell": -0.04}, "below_conduction_band_in_HSE06_eV": 1.86}]}}, "states": [{"method": "HSE06, with r²SCAN's change to the finer mesh in its energy", "charge": 3, "stable_for_fermi_levels_eV": null, "net_spin_μB": 1, "structure": "One Si lies on a 4-fold site of B, with 4 As at 2.29 to 2.32 Å. A 4-fold site of B is empty, 3.26 Å from the Si. Its largest moments, in μB, are 0.46 on As.", "energy_eV": {"HSE06": -319.757}, "of_which_Kumagai_Oba_correction_eV": 0.985}, {"method": "HSE06, with r²SCAN's change to the finer mesh in its energy", "charge": 2, "stable_for_fermi_levels_eV": null, "net_spin_μB": 0, "structure": "One Si lies on a 4-fold site of B, with 4 As at 2.29 to 2.31 Å. A 4-fold site of B is empty, 3.24 Å from the Si.", "energy_eV": {"HSE06": -320.376}, "of_which_Kumagai_Oba_correction_eV": 0.43}, {"method": "HSE06, with r²SCAN's change to the finer mesh in its energy", "charge": 1, "stable_for_fermi_levels_eV": [0.0, 0.12], "net_spin_μB": 1, "structure": "One Si lies on a 4-fold site of B, with 4 As at 2.28 to 2.30 Å. A 4-fold site of B is empty, 3.27 Å from the Si. Its largest moments, in μB, are 0.42 on As.", "energy_eV": {"HSE06": -320.581}, "of_which_Kumagai_Oba_correction_eV": 0.106, "nearest_atoms": ["Si -1.16 -0.04 1.16", "As 0.19 -1.28 -0.20", "As 0.02 1.31 -2.32", "As 2.33 1.31 -0.02", "As 2.38 -1.21 -2.37", "As 0.07 1.34 2.52", "As -2.52 1.34 -0.07", "As -2.53 -1.27 2.53"], "next_state_found": {"method": "HSE06, with r²SCAN's change to the finer mesh in its energy", "higher_by_eV": {"HSE06": 0.01}, "net_spin_μB": 3, "structure": "One Si lies on a 4-fold site of B, with 4 As at 2.28 to 2.30 Å. A 4-fold site of B is empty, 3.30 Å from the Si. Its largest moments, in μB, are 0.46 on As, 0.42 on As, 0.41 on As and 0.26 on As."}}, {"method": "HSE06, with r²SCAN's change to the finer mesh in its energy", "charge": 0, "stable_for_fermi_levels_eV": [0.12, 0.83], "net_spin_μB": 2, "structure": "One Si lies on a 4-fold site of B, with 4 As at 2.27 to 2.30 Å. A 4-fold site of B is empty, 3.27 Å from the Si. Its largest moments, in μB, are 0.42 on As, 0.29 on As and 0.29 on As.", "energy_eV": {"HSE06": -320.463}, "of_which_Kumagai_Oba_correction_eV": 0, "nearest_atoms": ["Si -1.16 -0.04 1.16", "As 0.19 -1.28 -0.19", "As 0.01 1.26 -2.34", "As 2.34 1.26 -0.01", "As 2.37 -1.18 -2.37", "As 0.08 1.34 2.52", "As -2.52 1.34 -0.08", "As -2.53 -1.26 2.53"], "next_state_found": {"method": "HSE06, with r²SCAN's change to the finer mesh in its energy", "higher_by_eV": {"HSE06": 0.16}, "net_spin_μB": 0, "structure": "One Si lies on a 4-fold site of B, with 4 As at 2.28 to 2.30 Å. A 4-fold site of B is empty, 3.27 Å from the Si."}}, {"method": "HSE06, with r²SCAN's change to the finer mesh in its energy", "charge": -1, "stable_for_fermi_levels_eV": [0.83, 1.15], "net_spin_μB": 1, "structure": "One Si lies on a 4-fold site of B, with 4 As at 2.26 to 2.30 Å. A 4-fold site of B is empty, 3.30 Å from the Si. Its largest moments, in μB, are 0.26 on As and 0.26 on As.", "energy_eV": {"HSE06": -319.633}, "of_which_Kumagai_Oba_correction_eV": 0.142, "nearest_atoms": ["Si 1.17 -0.04 -1.17", "As -0.19 -1.24 0.19", "As -2.31 1.27 0.03", "As -0.03 1.27 2.30", "As -2.34 -1.11 2.34", "As 2.54 -1.25 -2.54", "As 2.51 1.34 0.08", "As -0.08 1.34 -2.51"]}, {"method": "HSE06, with r²SCAN's change to the finer mesh in its energy", "charge": -2, "stable_for_fermi_levels_eV": [1.15, 1.83], "net_spin_μB": 0, "structure": "One Si lies on a 4-fold site of B, with 4 As at 2.26 to 2.30 Å. A 4-fold site of B is empty, 3.27 Å from the Si.", "energy_eV": {"HSE06": -318.487}, "of_which_Kumagai_Oba_correction_eV": 0.552, "nearest_atoms": ["Si 1.16 -0.04 -1.16", "As -0.20 -1.22 0.20", "As 0.00 1.19 2.31", "As -2.31 1.19 0.00", "As -2.32 -1.11 2.32", "As 2.54 -1.24 -2.54", "As 2.51 1.34 0.08", "As -0.08 1.34 -2.51"]}], "search": {"charges_tried": [-4, -3, -2, -1, 0, 1, 2, 3, 4], "r2SCAN_relaxations_in_the_small_cell": 407, "r2SCAN_relaxations_in_the_main_cell": 80, "HSE06_relaxations": 10}, "host_crystal": {"lattice": "relaxed in r²SCAN", "primitive_cell_Å": ["2.3919 -2.3919 0.0000", "-2.3919 0.0000 -2.3919", "2.3919 2.3919 0.0000"], "atoms_Å": ["B 0.0000 0.0000 0.0000", "As 1.1960 -1.1960 -1.1960"], "static_permittivity_in_r2SCAN_xx_yy_zz": [9.4, 9.4, 9.4], "supercells": {"small": {"atoms": 64, "nearest_image_Å": 9.6}, "main": {"atoms": 216, "nearest_image_Å": 14.4, "matrix": [[-3, 0, 3], [-3, 0, -3], [-3, -6, -3]], "k_point": [0.23, -0.23, -0.25]}, "large": {"atoms": 512, "nearest_image_Å": 19.1}}}, "notes_on_the_results": {"notes_with_values_in_HSE06_unless_they_name_another_method": ["Si_B–v_B(+1) has another spin within 0.1 eV, so its spin is undecided.", "v_B(-1) has another spin within 0.1 eV, so its spin is undecided."]}, "run_times": ["search of many r²SCAN relaxations, four at a time, in the small cell, 14 runs (63 to 64 atoms): 487 to 1,230 s each on 16 vCPUs (AMD EPYC).", "r²SCAN relaxation, in the main cell, 82 runs: 4 to 11 s each on one H100.", "HSE06 band edges, in the primitive cell (2 atoms): 8 s on 32 vCPUs (AMD EPYC).", "r²SCAN band edges, in the primitive cell, 2 runs (2 atoms): 6 to 22 s each on 32 vCPUs (AMD EPYC).", "HSE06 relaxation, in the main cell, 11 runs: 8 to 35 s each on one H100.", "r²SCAN single point, in the main cell on 2×2×2 k-points, 25 runs: 6 to 11 s each on one H100.", "r²SCAN single point, in the main cell, 9 runs: 4 to 6 s each on one H100.", "r²SCAN relaxation, in the large cell, 6 runs: 9 to 21 s each on one H100."]}